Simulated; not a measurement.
{"formula": "TlBa2SbS5", "space_group": "Cmc2_1", "property": "relaxed structure and formation energy", "method": {"name": "r²SCAN+rVV10", "program": "dft"}, "notes": ["A learned potential took the relaxation's first steps, and DFT finished it. No distortion of lower symmetry was looked for, except any that an order of spins or orbitals brings, so the crystal may be unstable against one.", "The values with spin–orbit coupling rest on a further run, with no atom moved. All the others leave it out.", "The hull is built from a list of measured and predicted phases of these elements, in the same method. Most of those were relaxed by a learned potential and then loosely by DFT, which in a few left the potential's cell as it was.", "Without spin–orbit coupling, which lowers free atoms of Tl, Pb, Bi and Po, the cohesive energy is too high.", "A label such as Ba1 counts that element's sites, in the structure's order.", "Our list of phases has no other structure of this formula, so none was compared."], "caution": "Some of these results are doubtful; see the notes after them.", "structure": {"cell": {"a": 4.177, "b": 18.268, "c": 12.716}, "sites": [["Tl", "4a", 0, 0.0558, 0], ["Ba", "4a", 0, 0.3679, 0.1443], ["Ba", "4a", 0, 0.3851, 0.761], ["Sb", "4a", 0, 0.2814, 0.4318], ["S", "4a", 0, 0.0046, 0.6758], ["S", "4a", 0, 0.1475, 0.4503], ["S", "4a", 0, 0.1898, 0.0849], ["S", "4a", 0, 0.2155, 0.7941], ["S", "4a", 0, 0.4577, 0.3869]], "relaxed_in": "r²SCAN+rVV10", "before_relaxation": {"source": "a calculated one from the Alexandria database", "space_group": "Cmc2_1", "cell": {"a": 4.217, "b": 18.573, "c": 12.895}, "sites": [["Tl", "4a", 0, 0.0562, 0], ["Ba", "4a", 0, 0.3679, 0.1443], ["Ba", "4a", 0, 0.3851, 0.7628], ["Sb", "4a", 0, 0.2821, 0.4313], ["S", "4a", 0, 0.0041, 0.6748], ["S", "4a", 0, 0.1487, 0.4508], ["S", "4a", 0, 0.1892, 0.0826], ["S", "4a", 0, 0.2163, 0.7936], ["S", "4a", 0, 0.4561, 0.3861]]}}, "values": {"formation_energy_eV_per_atom": -1.314, "energy_above_hull_meV_per_atom": 17, "cohesive_energy_eV_per_atom": 4.09, "band_gap_eV": 0.46, "gap_is_direct": false, "least_direct_gap_eV": 1.05, "density_g_per_cm3": 5.21, "volume_Å3_per_atom": 26.95, "magnetic_order": "none", "formation_energy_with_spin_orbit_eV_per_atom": -1.308, "band_gap_with_spin_orbit_eV": 0.47, "least_direct_gap_with_spin_orbit_eV": 1.06, "dimensions_of_bonding": 3, "is_polar": true, "nearest_neighbours_Å": {"Sb–S": 2.46, "Tl–S": 2.49, "Ba–S": 3.13}, "neighbours": {"Tl": "4 S (1 at 2.49, 2 at 2.55 and 1 at 2.67 Å) [TlS₄ tetrahedron, angles 92 to 118°]", "Ba1 and Ba2": "8 S at 3.13 to 3.49 Å", "Sb": "6 S (5 at 2.46 to 2.90 and 1 at 3.27 Å)", "S1": "1 Tl at 2.49 Å and 4 Ba (2 at 3.15 and 2 at 3.21 Å)", "S2": "1 Sb at 2.46 Å and 4 Ba at 3.24 Å", "S3": "1 Tl at 2.67 Å, 2 Sb at 2.90 Å and 3 Ba (1 at 3.34 and 2 at 3.35 Å)", "S4": "2 Sb at 2.73 Å (100° apart) and 3 Ba (1 at 3.13 and 2 at 3.21 Å)", "S5": "2 Tl at 2.55 Å (110° apart), 1 Sb at 3.27 Å and 2 Ba at 3.29 and 3.49 Å"}, "shortest_distances_of_other_pairs_Å": {"Tl–Sb": 3.74, "Ba–Sb": 3.98}, "lowest_mixture_of_other_formulas": [{"formula": "Ba3Sb2S7", "space_group": "C2/c", "share_of_atoms": 0.667, "formation_energy_eV_per_atom": -1.464, "structure_is_from": "the Materials Project"}, {"formula": "Tl2Ba2S5", "space_group": "Pbca", "share_of_atoms": 0.25, "formation_energy_eV_per_atom": -1.279, "structure_is_by_analogy": true}, {"formula": "Tl2S", "space_group": "P3", "share_of_atoms": 0.083, "formation_energy_eV_per_atom": -0.418, "structure_is_from": "the Materials Project"}], "energy_above_that_mixture_meV_per_atom": 17}, "notes_on_the_results": {"notes": ["With a gap as narrow as this crystal's, r²SCAN+rVV10 can put the wrong valley lowest, as it does in Ge.", "Through its 4 S, Tl shares edges with 2 Ba and 2 Sb, and corners with 2 Tl (Tl–S–Tl 110°) and 7 Ba. Through its 8 S, Ba1 shares faces with 3 Ba and 1 Sb, edges with 3 Ba and 2 Sb, and corners with 5 Tl, 4 Ba and 2 Sb. Through its 8 S, Ba2 shares faces with 3 Ba, edges with 2 Tl, 3 Ba and 3 Sb, and corners with 2 Tl, 4 Ba and 3 Sb. Through its 6 S, Sb shares a face with 1 Ba, edges with 2 Tl, 5 Ba and 2 Sb, and corners with 5 Ba.", "The formation energy is relative to hcp Tl, bcc Ba, rhombohedral Sb and orthorhombic S₈.", "No moments survive from a start with parallel spins.", "The band gap is indirect, from a point near k = (0.29, 1, 0) to Γ. The least direct gap lies at Γ. Here k is in the reciprocal axes of the conventional cell.", "In r²SCAN+rVV10, a gap as narrow as this crystal's is often half the real one, or less."], "on_the_method": {"known_error": "On compounds with a large volume per atom in our tests, it missed measured formation enthalpies by 0.06 eV per atom and volumes by 1.7% on average. Its competing phases and elements may have used any of our builds. Put on one zero, their energies agreed within 0.13 meV per atom in nine of ten, but about one magnetic run in fifty ended in another state."}}, "run_times": {"relaxation_and_ground_state": ["The learned potential PET-MAD, first guess at the structure, which DFT may not use (18 atoms): 10 s on 4 vCPUs (Intel Xeon).", "r²SCAN+rVV10 single point, 2 runs (18 atoms): 17 s (24 k-points) and 32 s (20 k-points, spin-polarised) on 4 vCPUs (Intel Xeon).", "r²SCAN+rVV10 single point (18 atoms, 80 k-points): 11 s on 16 vCPUs (AMD EPYC).", "r²SCAN+rVV10 relaxation (18 atoms, 81 k-points, 7 steps): 28 s on 16 vCPUs (Intel Xeon).", "r²SCAN+rVV10 single point with band energies, 2 runs (18 atoms, 80 k-points): 30 s (bands at 11 k-points) and 52 s (bands at 69 k-points) on 16 vCPUs (Intel Xeon).", "r²SCAN+rVV10+SOC single point with band energies (18 atoms, 24 k-points, bands at 12 k-points): 38 s on 16 vCPUs (Intel Xeon).", "Together these used 46 vCPU-minutes."]}}